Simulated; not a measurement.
{"formula": "Fr2AgIrF6", "space_group": "Fm-3m", "property": "band gap", "method": {"name": "HSE06, without phonons or spin–orbit coupling, but for the values that name the coupling", "program": "dft", "known_error": "We have no test on such crystals, and in our tests on nine compounds of Pd, Pt or Ir without moments, none an oxide, fluoride or chloride, HSE06 missed the measured gap by 0.3 eV on average, either way."}, "notes": ["If this gap lies between the filled and the empty d levels of Ir, excitations within that shell can absorb light far below it.", "The change that spin–orbit coupling makes to the gap is from HSE06 made self-consistent with it.", "The remaining notes are on the crystal's structure and ground state.", "Nearly all the compounds of Fr from which the hull is built are copies of like elements' compounds, so a missing competing phase is likelier than usual."], "values": {"band_gap_eV": 3.5, "gap_type": "indirect, but nearly direct", "valence_top_at": "Γ", "conduction_bottom_at": "X", "least_direct_gap_eV": 3.52, "least_direct_gap_at": "X", "band_gap_with_spin_orbit_eV": 3.18, "gap_type_with_spin_orbit": "direct, or nearly so", "least_direct_gap_with_spin_orbit_eV": 3.18}, "structure": {"cell": {"a": 8.99}, "sites": [["Fr", "8c", 0.25, 0.25, 0.25], ["Ag", "4a", 0, 0, 0], ["Ir", "4b", 0.5, 0.5, 0.5], ["F", "24e", 0.2738, 0, 0]], "relaxed_in": "r²SCAN", "starting_structure": "a guess, made by putting other elements into another crystal's structure, with its cell estimated from like compounds, by learned potentials and a fit to DFT's volumes"}, "ground_state": {"method": "r²SCAN", "program": "dft", "energy_above_hull_meV_per_atom": 42, "band_gap_eV": 1.95, "band_gap_with_spin_orbit_eV": 1.62, "magnetic_order": "none"}, "run_times": {"this_property": ["HSE06 single point (10 atoms, 4×4×4 k-mesh): 8 s on 16 vCPUs (Intel Xeon).", "HSE06 single point with band energies (10 atoms, 3×3×3 k-mesh, bands at 1 k-point): 9 s on 16 vCPUs (Intel Xeon).", "HSE06+SOC single point with band energies (10 atoms, 3×3×3 k-mesh, bands at 1 k-point): 2.7 min on 32 vCPUs (Intel Xeon).", "Together these used 90 vCPU-minutes."]}}